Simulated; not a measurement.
{"formula": "Cs3TlCa2Br9", "space_group": "P-3m1", "property": "orbital make-up of the electronic states", "method": {"name": "r²SCAN+rVV10, with Löwdin's projections of the states", "program": "our DFT code", "known_error": "In our tests on 61 crystals, our DFT code and VASP agreed within 0.05 eV on a centre and 1 point on a share nine times in ten, but another choice of orbitals often changes a share by 10 to 60% of itself, and typically moves a centre by 0.1 eV, or by 0.3 for an early metal's d and 0.7 for a metal's p."}, "notes": ["Our DFT code projects the states on free atoms' orbitals, made orthogonal by Löwdin's method, and our own script averages over energy, so counts and shares are approximate.", "A shell's centre is the mean energy of the middle 80% of its filled states, over all its element's atoms, and its marks are the means around their 10% and 90% points. Its count includes its share of the bonds, so a formally empty shell has one too.", "Energies are from the valence-band top, and states are counted down to −17 eV. A shell may have gaps between its marks, so its centre is a mean and needn't be a level. Weight in a distant band can pull a mark far out, and the centre too.", "The shares of the highest filled and the lowest empty state are means over any states that are degenerate with them. Those within 0.3 eV can differ, since a flatter band nearby can outweigh that state.", "The rest of the states lies in shells that aren't named, such as most elements' outer s, or in no orbital, as between the atoms. Most metals' empty p shells aren't projected on, so their neighbours' counts and shares take in part of that weight.", "The empty d shell of Ca is projected on for the shares, and not for the counts.", "The empty d shell of Cs isn't projected on, so the other atoms' shares take in part of that weight.", "The d shell of Ca is wide enough to take in part of the neighbours' states, so its weight in the filled states can be too high.", "These states are calculated without spin–orbit coupling, which would split Br 4p, Cs 5p and Tl 6p.", "The remaining notes are on the crystal's structure and ground state.", "r²SCAN+rVV10 can choose the wrong magnetic order, or give one to a crystal that really has none."], "caution": "The crystal's structure or ground state is in some doubt; see the notes after the results.", "structure": {"cell": {"a": 8.063, "c": 9.884}, "sites": [["Cs", "1a", 0, 0, 0], ["Cs", "2d", "1/3", "2/3", 0.3377], ["Tl", "1b", 0, 0, 0.5], ["Ca", "2d", "1/3", "2/3", 0.8387], ["Br", "3e", 0.5, 0, 0], ["Br", "6i", 0.1697, 0.8303, 0.6689]], "relaxed_in": "r²SCAN+rVV10", "starting_structure": "a calculated one from the Alexandria database"}, "values": {"filled_shells": {"Cs 5p": {"electrons_per_atom": 6.0, "centre_eV": -7.85, "lower_mark_eV": -7.9, "upper_mark_eV": -7.8}, "Tl 6s": {"electrons_per_atom": 1.5, "centre_eV": -4.77, "lower_mark_eV": -7.7, "upper_mark_eV": -0.1}, "Tl 6p": {"electrons_per_atom": 1.2, "centre_eV": null, "lower_mark_eV": null, "upper_mark_eV": -2.8}, "Br 4p": {"electrons_per_atom": 5.7, "centre_eV": -2.25, "lower_mark_eV": -3.3, "upper_mark_eV": -1.5}}, "shares_within_0.3_eV_of_the_valence_band_top_percent": {"Br 4p": 52, "Tl 6s": 37, "Ca 3d": 4, "the rest": 6}, "shares_within_0.3_eV_of_the_conduction_band_bottom_percent": {"Br 4p": 49, "Tl 6s": 40, "Ca 3d": 5, "the rest": 6}, "shares_of_the_highest_filled_state_percent": {"Br 4p": 53, "Tl 6s": 37, "Ca 3d": 6, "the rest": 4}, "shares_of_the_lowest_empty_state_percent": {"Br 4p": 48, "Tl 6s": 40, "Ca 3d": 4, "the rest": 8}}, "ground_state": {"method": "r²SCAN+rVV10", "program": "our DFT code", "energy_above_hull_meV_per_atom": 51, "magnetic_order": "antiferromagnetic"}, "notes_on_the_results": {"notes": ["Part of Tl 6p lies far down, among the s bands, which pull its lower mark down to −14.5 eV, and can pull its centre too, which comes out at −6.54 eV, so neither is given as a value.", "The highest energy at which Cs 5p holds most of the states is −7.80 eV, and the next band begins 1.60 eV above that.", "The remaining notes are on the crystal's structure and ground state.", "A non-collinear magnetic order, of which none was calculated, is likely to be lower.", "In its magnetic order, a distortion shifts atoms by up to 0.01 Å, which is averaged out in the structure that is given.", "In r²SCAN+rVV10, a gap as narrow as this crystal's is often half the real one, or less.", "By the formula's charges, its Tl has a partly filled s shell, so in the real crystal those ions may split into two valences, and have no moments. In our tests the lowest forms of BaBiO₃, SrBiO₃ and BiO₂ had two Bi sites and no moments."]}, "run_times": {"this_property": ["Our DFT code, r²SCAN+rVV10 single point with density of states, 2 runs (30 atoms, 5×5×5 k-mesh, 8×8×8 k-mesh for the density of states, spin-polarised): 9.1 to 9.3 min each on 16 vCPUs (Intel Xeon).", "Of these, the runs added for the analysis of the shells (methods run: r²SCAN+rVV10) used 2.5 vCPU-hours.", "Of these, the runs added for the analysis of the band edges (methods run: r²SCAN+rVV10) used 2.4 vCPU-hours.", "A calculation may also rest on runs that weren't added for it."]}}